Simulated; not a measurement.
{"formula": "YMoB4", "space_group": "Pbam", "property": "phonon spectrum", "method": {"name": "harmonic phonons by finite displacements in r²SCAN", "program": "The DFT code for the forces and phonopy 4.13 for the interpolation, with our own scripts for the force constants and sums", "known_error": "In our tests of r²SCAN on insulators without moments, the highest optical frequency at Γ, without any longitudinal shift, was typically 1.3% from the measured one (91 crystals) and the entropy at 298 K 1.2% (62), with nine in ten within about 6 and 4%, but one soft polar mode was 30% too low."}, "notes": ["The force constants are from frozen waves at 9 distinct wavevectors, on a superlattice that is at least 14 Å across.", "The LO–TO splitting is from Born charges and ε∞ found by perturbation theory with r²SCAN.", "The sums over the modes are given whether or not the crystal survives to each temperature, and leave out anharmonicity and thermal expansion.", "An instability between the calculated wavevectors could be missed, as could a weak one to a uniform strain.", "The Debye temperature is that of a Debye spectrum with the same mean frequency, and can lie far from the usual one, which rests on the sound waves.", "The dispersion's lines are in the reciprocal axes of the conventional cell, and run from Γ up to the wave that doubles the primitive cell. A point with * is interpolated, which is least sure for the lowest branches, and can make a real mode imaginary. At ζ = 0 the longitudinal modes have their shift for that direction.", "Wavevectors q are in the reciprocal axes of the conventional cell.", "The remaining notes are on the crystal's structure and ground state.", "In an intermetallic compound, boride, carbide or silicide of a transition metal, the gap in r²SCAN can be too wide as well as too narrow."], "structure": {"cell": {"a": 6.024, "b": 11.638, "c": 3.623}, "sites": [["Y", "4g", 0.1272, 0.1496, 0], ["Mo", "4g", 0.1285, 0.417, 0], ["B", "4h", 0.0241, 0.6933, 0.5], ["B", "4h", 0.1138, 0.5473, 0.5], ["B", "4h", 0.1339, 0.9682, 0.5], ["B", "4h", 0.2141, 0.8142, 0.5]], "relaxed_in": "r²SCAN", "starting_structure": "a measured one from the Crystallography Open Database"}, "values": {"has_imaginary_modes": false, "highest_frequency_cm-1": 879, "optical_frequencies_at_gamma_cm-1": [130, 133, 155, 157, 181, 182, 184, 194, 196, 198, 203, 207, 209, 234, 243, 248, 248, 252, 253, 328, 332, 378, 386, 389, 422, 423, 435, 448, 457, 458, 472, 475, 484, 520, 531, 534, 538, 540, 553, 558, 561, 569, 577, 580, 598, 601, 614, 614, 618, 620, 625, 625, 631, 641, 684, 697, 698, 759, 762, 774, 779, 799, 803, 829, 830, 830, 843, 863, 870], "frequencies_at_zone_boundary_cm-1": {"q = (0, 1/2, 0)": [81, 81, 82, 82, 120, 120, 175, 175, 176, 176, 193, 193, 198, 198, 218, 218, 245, 245, 250, 250, 252, 252, 329, 329, 382, 382, 415, 415, 423, 423, 456, 456, 457, 457, 474, 474, 530, 530, 532, 532, 559, 559, 565, 565, 578, 578, 578, 578, 606, 606, 619, 619, 625, 625, 627, 627, 648, 648, 710, 710, 756, 756, 777, 777, 805, 805, 826, 826, 838, 838, 866, 866], "q = (1/2, 0, 0)": [138, 138, 142, 142, 167, 167, 171, 171, 176, 176, 181, 181, 192, 192, 211, 211, 231, 231, 241, 241, 246, 246, 328, 328, 402, 402, 436, 436, 450, 450, 455, 455, 464, 464, 476, 476, 499, 499, 527, 527, 529, 529, 564, 564, 567, 567, 573, 573, 618, 618, 621, 621, 631, 631, 636, 636, 671, 671, 682, 682, 727, 727, 767, 767, 808, 808, 827, 827, 842, 842, 879, 879], "q = (1/2, 1/2, 0)": [143, 143, 144, 144, 156, 156, 158, 158, 184, 184, 187, 187, 205, 205, 207, 207, 226, 226, 241, 241, 246, 246, 328, 328, 410, 410, 436, 436, 441, 441, 449, 449, 465, 465, 470, 470, 512, 512, 527, 527, 541, 541, 544, 544, 567, 567, 573, 573, 617, 617, 621, 621, 640, 640, 641, 641, 659, 659, 685, 685, 728, 728, 763, 763, 811, 811, 827, 827, 841, 841, 879, 879], "q = (0, 0, 1/2)": [156, 160, 169, 174, 175, 182, 191, 198, 200, 200, 200, 202, 204, 211, 220, 222, 243, 245, 249, 250, 256, 265, 323, 324, 350, 362, 378, 427, 437, 463, 469, 474, 481, 488, 491, 499, 513, 531, 549, 555, 555, 564, 566, 580, 587, 589, 594, 596, 599, 608, 616, 621, 628, 632, 633, 648, 650, 679, 681, 692, 743, 756, 762, 763, 788, 798, 806, 821, 825, 834, 865, 869], "q = (0, 1/2, 1/2)": [160, 160, 167, 167, 180, 180, 197, 197, 200, 200, 201, 201, 214, 214, 216, 216, 241, 241, 254, 254, 257, 257, 324, 324, 362, 362, 401, 401, 440, 440, 466, 466, 488, 488, 493, 493, 527, 527, 555, 555, 565, 565, 574, 574, 584, 584, 598, 598, 599, 599, 623, 623, 632, 632, 641, 641, 649, 649, 697, 697, 746, 746, 763, 763, 794, 794, 813, 813, 831, 831, 867, 867], "q = (1/2, 0, 1/2)": [168, 168, 175, 175, 185, 185, 192, 192, 204, 204, 204, 204, 205, 205, 212, 212, 224, 224, 251, 251, 262, 262, 323, 323, 392, 392, 450, 450, 464, 464, 467, 467, 486, 486, 493, 493, 493, 493, 520, 520, 556, 556, 578, 578, 587, 587, 591, 591, 614, 614, 636, 636, 640, 640, 648, 648, 665, 665, 682, 682, 716, 716, 753, 753, 796, 796, 825, 825, 838, 838, 851, 851], "q = (1/2, 1/2, 1/2)": [170, 170, 171, 171, 185, 185, 194, 194, 198, 198, 205, 205, 205, 205, 213, 213, 230, 230, 251, 251, 262, 262, 323, 323, 404, 404, 437, 437, 454, 454, 468, 468, 487, 487, 491, 491, 501, 501, 531, 531, 546, 546, 578, 578, 588, 588, 591, 591, 628, 628, 635, 635, 640, 640, 648, 648, 653, 653, 679, 679, 724, 724, 750, 750, 797, 797, 824, 824, 838, 838, 851, 851]}, "dispersion_cm-1": {"(ζ, 0, 0)": {"ζ = 0": [0, 0, 0, 130, 133, 155, 157, 182, 183, 184, 194, 196, 200, 203, 207, 209, 243, 248, 248, 252, 253, 253, 328, 332, 378, 386, 389, 422, 423, 436, 448, 457, 458, 472, 475, 484, 520, 531, 534, 538, 540, 553, 558, 561, 569, 577, 579, 598, 601, 613, 614, 618, 620, 625, 625, 631, 641, 684, 697, 698, 759, 763, 774, 779, 799, 803, 829, 830, 830, 843, 863, 870], "ζ = 1/4*": [77, 81, 117, 144, 150, 158, 161, 175, 178, 183, 186, 187, 196, 204, 209, 213, 238, 240, 244, 246, 250, 250, 327, 331, 388, 395, 407, 426, 427, 455, 457, 460, 467, 468, 472, 481, 493, 523, 528, 530, 530, 552, 555, 565, 568, 572, 578, 581, 602, 614, 618, 620, 622, 622, 635, 644, 657, 681, 696, 696, 732, 738, 762, 781, 806, 811, 826, 830, 833, 844, 873, 873], "ζ = 1/2": [138, 138, 142, 142, 167, 167, 171, 171, 176, 176, 181, 181, 192, 192, 211, 211, 231, 231, 241, 241, 246, 246, 328, 328, 402, 402, 436, 436, 450, 450, 455, 455, 464, 464, 476, 476, 499, 499, 527, 527, 529, 529, 564, 564, 567, 567, 573, 573, 618, 618, 621, 621, 631, 631, 636, 636, 671, 671, 682, 682, 727, 727, 767, 767, 808, 808, 827, 827, 842, 842, 879, 879]}, "(0, ζ, 0)": {"ζ = 0": [0, 0, 0, 130, 133, 155, 157, 181, 182, 184, 194, 196, 198, 203, 207, 219, 234, 248, 248, 251, 252, 253, 328, 332, 378, 386, 389, 422, 423, 435, 451, 457, 458, 472, 475, 484, 520, 531, 534, 538, 541, 553, 558, 561, 569, 577, 579, 598, 601, 614, 614, 618, 620, 625, 625, 631, 641, 684, 697, 699, 759, 762, 774, 779, 799, 803, 829, 830, 830, 843, 863, 870], "ζ = 1/4*": [42, 42, 64, 114, 114, 164, 165, 166, 180, 181, 192, 195, 195, 201, 217, 218, 237, 249, 249, 251, 252, 253, 328, 331, 379, 384, 397, 423, 423, 432, 453, 457, 458, 466, 473, 475, 528, 531, 533, 535, 554, 554, 559, 562, 568, 578, 579, 590, 602, 618, 618, 620, 621, 625, 625, 628, 633, 674, 695, 712, 757, 759, 775, 778, 802, 804, 826, 828, 834, 842, 864, 868], "ζ = 1/2": [81, 81, 82, 82, 120, 120, 175, 175, 176, 176, 193, 193, 198, 198, 218, 218, 245, 245, 250, 250, 252, 252, 329, 329, 382, 382, 415, 415, 423, 423, 456, 456, 457, 457, 474, 474, 530, 530, 532, 532, 559, 559, 565, 565, 578, 578, 578, 578, 606, 606, 619, 619, 625, 625, 627, 627, 648, 648, 710, 710, 756, 756, 777, 777, 805, 805, 826, 826, 838, 838, 866, 866]}, "(0, 0, ζ)": {"ζ = 0": [0, 0, 0, 130, 133, 155, 157, 181, 182, 184, 194, 196, 198, 207, 209, 215, 234, 243, 248, 248, 252, 253, 328, 332, 378, 386, 389, 423, 423, 435, 448, 457, 458, 473, 475, 484, 520, 531, 534, 538, 540, 553, 558, 566, 569, 577, 579, 598, 601, 613, 614, 618, 620, 625, 625, 631, 641, 684, 697, 698, 759, 762, 774, 779, 799, 803, 829, 830, 830, 843, 863, 870], "ζ = 1/4*": [119, 121, 154, 159, 163, 166, 176, 185, 186, 192, 197, 200, 203, 210, 219, 223, 234, 238, 240, 242, 250, 251, 325, 326, 364, 376, 382, 431, 441, 446, 459, 468, 474, 476, 481, 483, 517, 534, 546, 548, 551, 554, 556, 577, 578, 585, 587, 593, 597, 611, 614, 626, 627, 628, 634, 638, 640, 684, 689, 694, 751, 762, 764, 770, 793, 799, 817, 824, 828, 839, 863, 868], "ζ = 1/2": [156, 160, 169, 174, 175, 182, 191, 198, 200, 200, 200, 202, 204, 211, 220, 222, 243, 245, 249, 250, 256, 265, 323, 324, 350, 362, 378, 427, 437, 463, 469, 474, 481, 488, 491, 499, 513, 531, 549, 555, 555, 564, 566, 580, 587, 589, 594, 596, 599, 608, 616, 621, 628, 632, 633, 648, 650, 679, 681, 692, 743, 756, 762, 763, 788, 798, 806, 821, 825, 834, 865, 869]}}, "density_of_states": {"bin_width_cm-1": 50, "percent_of_modes": [0, 1, 2, 13, 13, 2, 3, 3, 4, 10, 6, 11, 11, 5, 3, 4, 7, 3]}, "mean_frequency_cm-1": 477, "mean_frequency_by_element_cm-1": {"Y": 190, "Mo": 249, "B": 606}, "debye_temperature_of_the_mean_frequency_K": 916, "widest_gap_cm-1": 58, "branch_groups": [{"branches": 22, "range_cm-1": [0, 265], "kinetic_energy_percent": {"Y": 54, "Mo": 43}}, {"branches": 2, "range_cm-1": [323, 332], "kinetic_energy_percent": {"Mo": 95}}, {"branches": 46, "range_cm-1": [350, 844], "kinetic_energy_percent": {"B": 98}}, {"branches": 2, "range_cm-1": [851, 879], "kinetic_energy_percent": {"B": 100}}], "zero_point_energy_meV_per_atom": 88.8, "vibrational_free_energy_meV_per_atom": {"50 K": 89, "100 K": 88, "200 K": 83, "298 K": 73, "600 K": 10, "1000 K": -127}, "vibrational_entropy_J_per_K_mol_atoms": {"50 K": 0.3, "100 K": 2.1, "200 K": 7.5, "298 K": 13.0, "600 K": 26.6, "1000 K": 38.3}, "isochoric_heat_capacity_J_per_K_mol_atoms": {"50 K": 1.1, "100 K": 4.7, "200 K": 11.4, "298 K": 16.2, "600 K": 22.0, "1000 K": 23.8}, "isochoric_specific_heat_at_298_K_J_per_g_K": 0.425, "mean_on_site_force_constant_N_per_m": {"Y": 201, "Mo": 395, "B": 248}, "rms_displacement_along_one_axis_at_298_K_Å": {"Y": 0.053, "Mo": 0.043, "B": 0.06}, "rms_displacement_along_one_axis_at_0_K_Å": {"Y": 0.032, "Mo": 0.028, "B": 0.053}, "rms_displacement_by_axis_at_298_K_Å": {"Y": {"a": 0.053, "b": 0.053, "c": 0.052}, "Mo": {"a": 0.043, "b": 0.042, "c": 0.044}, "B": {"a": 0.059, "b": 0.058, "c": 0.064}}}, "ground_state": {"method": "r²SCAN", "program": "dft", "energy_above_hull_meV_per_atom": 0, "magnetic_order": "none"}, "notes_on_the_results": {"notes": ["The optical frequencies at Γ are without the shift of the longitudinal modes, which takes none above the highest.", "The zone's boundary is listed only where a wave doubles the cell. The softest mode there has 42% of its kinetic energy on Mo, 42% on Y and 16% on B, and moves the atoms mostly along c."]}, "run_times": {"this_property": ["r²SCAN single point, 105 runs: from 17 s (24 atoms, 240 k-points) to 1.8 min (48 atoms, 120 k-points) on 16 vCPUs (AMD EPYC), summing to 1.8 h.", "r²SCAN single point, 36 runs (96 atoms, 60 k-points): 95 s to 4.8 min each on 16 vCPUs, summing to 75 min.", "r²SCAN DFPT permittivity and Born charges with their ground state (24 atoms, 162 k-points, 750-point k-mesh for the density and further k-points of its own for the field's response): 2.0 min on 16 vCPUs (AMD EPYC).", "phonopy, phonon spectrum and thermal properties from given force constants (24 atoms): 11 s on 4 vCPUs (Intel Xeon).", "phonopy, phonon density of states from given force constants (24 atoms): 2 s on 4 vCPUs (Intel Xeon).", "phonopy, phonon dispersion from given force constants (24 atoms): 2 s on 4 vCPUs (Intel Xeon).", "Together these used 49 vCPU-hours."]}}